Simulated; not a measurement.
{"formula": "PtS", "space_group": "P4_2/mmc", "property": "relaxed structure and ground state", "method": {"name": "r²SCAN", "program": "ABINIT 10.8.3", "in_general": "The crystal is relaxed with density functional theory in ABINIT, a plane-wave PAW code, using r²SCAN, a meta-GGA functional, with spin. DFT starts from a learned potential's guess (PET-MAD or PET-OMat) where that lies near the starting structure, and from the starting structure too where the guess goes far. A few collinear magnetic orders are tried wherever a moment survives, and the relaxation keeps the starting symmetry unless such an order lowers it. All this is at 0 K, for perfectly ordered crystals, without zero-point energy, spin–orbit coupling, a Hubbard U or long-range dispersion forces. ABINIT's PAW files are the JTH set, which was made with PBE."}, "values": {"volume_Å3_per_atom": 18.78, "density_g_per_cm3": 10.04, "formation_energy_eV_per_atom": -0.518, "band_gap_eV": 0.62, "least_direct_gap_eV": 0.62, "magnetic_order": "none"}, "structure": {"cell": {"a": 3.503, "c": 6.121}, "sites": [["Pt", "2c", 0, 0.5, 0], ["S", "2e", 0, 0, 0.25]], "relaxed_in": "r²SCAN", "starting_structure": "a measured one from the Crystallography Open Database", "before_relaxation": {"space_group": "P4_2/mmc", "cell": {"a": 3.47, "c": 6.1}, "sites": [["Pt", "2c", 0, 0.5, 0], ["S", "2e", 0, 0, 0.25]]}}, "measured": ["Measured at an unlisted temperature: a = 3.470 Å and c = 6.100 Å (Bannister, Mineralogical Magazine and Journal of the Mineralogical Society, 1932; COD 1011334). Cells that old were often given in kX units, and so may be 0.2% too short. The relaxed volume is 2.3% larger."], "notes_on_the_results": {"notes": ["Relaxed PtS: space group P4_2/mmc, 4 atoms in the primitive cell, 18.78 Å³ per atom, 10.04 g/cm³", "Neighbours: Pt has 4 S at 2.33 Å [PtS₄ square, angles 82 to 98°]. S has 4 Pt at 2.33 Å. The shortest Pt–Pt distance is 3.50 Å.", "Formation energy: −0.518 eV per atom, from fcc Pt (space group Fm-3m) and orthorhombic S₈ (space group Fddd).", "Magnetism: no moments survive from a start with parallel spins.", "Band gap (r²SCAN): 0.62 eV, direct, at M."]}, "run_times": {"this_calculation": ["ABINIT, r²SCAN single point, 3 runs (4 atoms): from 46 s (294 k-points) to 55 s (64 k-points, spin-polarised, light settings) on 16 vCPUs (AMD EPYC), summing to 2.5 min.", "The learned potential PET-OMat, finite-difference Hessian to precondition DFT's relaxation (4 atoms): 10 s on 4 vCPUs (AMD EPYC).", "ABINIT, r²SCAN relaxation (4 atoms, 128 k-points, 2 steps): 59 s on 16 vCPUs (AMD EPYC).", "ABINIT, r²SCAN single point with band energies (4 atoms, 294 k-points, bands at 165 k-points): 79 s on 16 vCPUs (AMD EPYC).", "Together these used 77 vCPU-minutes."]}}